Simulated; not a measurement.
{"formula": "C12H20Cl2CuN4O12", "space_group": "P-1", "property": "refractive index and optical absorption", "method": {"name": "r²SCAN+rVV10 by independent particles, moved to HSE06's gap, without excitons, local fields, phonons or spin–orbit coupling", "program": "dft", "known_error": "We have no test on magnets, and in our tests on 54 other crystals with direct gaps over 1.2 eV, it missed the refractive index measured below the gap by 3% on average."}, "notes": ["The onsets share the error of HSE06's gap. In our tests on nine magnetic oxides of copper, HSE06's gap was always wider than the measured one, by 1.4 eV on average.", "Coordinates of k are in the reciprocal axes of the conventional cell.", "The remaining notes are on the crystal's structure and ground state.", "Without a U, the gap in r²SCAN+rVV10 of a compound with moments on an open d shell can be several times too narrow.", "r²SCAN+rVV10 can choose the wrong magnetic order, or give one to a crystal that really has none."], "caution": "Some of these results are doubtful; see the notes after them.", "structure": {"cell": {"a": 6.904, "b": 8.054, "c": 9.38, "alpha": 89.57, "beta": 71.03, "gamma": 74.75}, "sites": [["N", "2i", 0.1593, 0.1661, 0.0321], ["N", "2i", 0.2564, 0.8724, 0.8381], ["H", "2i", 0.0279, 0.1557, 0.3197], ["H", "2i", 0.1166, 0.6239, 0.6446], ["H", "2i", 0.2243, 0.4732, 0.9353], ["H", "2i", 0.402, 0.3892, 0.0332], ["H", "2i", 0.3715, 0.9392, 0.1981], ["H", "2i", 0.4451, 0.0963, 0.7015], ["H", "2i", 0.4206, 0.7042, 0.4887], ["H", "2i", 0.4332, 0.1914, 0.4324], ["H", "2i", 0.4414, 0.4031, 0.3931], ["H", "2i", 0.5003, 0.3723, 0.832], ["Cu", "1a", 0, 0, 0], ["C", "2i", 0.0718, 0.7389, 0.7211], ["C", "2i", 0.2696, 0.7844, 0.7206], ["C", "2i", 0.3176, 0.2, 0.9312], ["C", "2i", 0.3648, 0.3693, 0.931], ["C", "2i", 0.4662, 0.0628, 0.8101], ["C", "2i", 0.465, 0.7224, 0.5877], ["O", "2i", 0.0421, 0.309, 0.137], ["O", "2i", 0.1284, 0.341, 0.708], ["O", "2i", 0.1152, 0.8223, 0.1845], ["O", "2i", 0.1244, 0.1028, 0.5639], ["O", "2i", 0.1639, 0.6419, 0.3766], ["O", "2i", 0.4528, 0.8923, 0.8396], ["Cl", "2i", 0.0053, 0.7544, 0.3236]], "relaxed_in": "r²SCAN+rVV10", "starting_structure": "a measured one from the Crystallography Open Database"}, "values": {"refractive_index_at_long_wavelengths": 1.63, "electronic_permittivity": 2.65, "refractive_index_at_589_nm": 1.64, "refractive_index_at_589_nm_by_polarisation": {"at 48° from c": 1.55, "at 36° from b": 1.68, "at 53° from a": 1.7}, "birefringence_at_long_wavelengths": 0.138, "birefringence_at_589_nm": 0.15, "abbe_number": 49, "onset_of_direct_absorption_at_1_per_μm_eV": 4.59, "onset_above_band_gap_eV": 0.99, "onset_of_direct_absorption_at_10_per_μm_eV": 5.19, "direct_absorption_at_589_nm_per_μm": 0, "efficiency_of_an_ideal_solar_cell_0.5_μm_thick_by_direct_absorption_percent": 0.0}, "ground_state": {"method": "r²SCAN+rVV10", "program": "dft", "energy_above_hull_meV_per_atom": 672, "magnetic_order": "ferromagnetic", "kind_of_order_is_decided_in_this_method": false}, "notes_on_the_results": {"notes": ["Every transition is moved up by 2.13 eV, which makes the least direct gap 4.19 eV, as in HSE06. The band gap in HSE06 is 3.60 eV, and without a phonon or the flip of a spin nothing is absorbed between the two.", "The transition across r²SCAN+rVV10's least direct gap, at the zone-boundary point k = (0.5, 0.5, 0), is forbidden or nearly so: its Kane energy 2|p|²/m is under 0.01 eV. No transition at that point up to 3.0 eV higher has a mean Kane energy of 1 eV.", "Direct absorption that is under 1 per μm, but can still matter in a thick piece, begins at the least direct gap of 4.19 eV.", "Some polarisation reaches 1 per μm at 4.57 eV, but from 5.60 to 5.88 eV none does, and only at 5.99 eV do they all. The first polarisation lies at 31° from a and the last nearly perpendicular to the ac plane, 60° apart. In between, the strongest absorption falls back to 0.01 per μm, at 5.83 eV.", "Up to 11 eV, the mean ε₂, smoothed by 0.1 eV, has 5 peaks, of which the lowest in energy and the most prominent are 0.50 at 5.2 eV, 1.1 at 6.1 eV, 2.2 at 7.2 eV and 1.2 at 8.3 eV.", "The shift exceeds the gap that it corrects, so the strength of the absorption near the edge is uncertain. Where that absorption is strong, the index is uncertain too, even at long wavelengths. In a magnet one shift for all transitions is crude, and those within an ion's own shell, which colour many such crystals, are missing. Local fields, which are strong in a molecule or a molecular ion, would lower the index most along its bonds, and can halve the birefringence, though they hardly changed a carbonate's.", "A weaker band lies below the main absorption, and the onset at 1 per μm may be either's.", "The remaining notes are on the crystal's structure and ground state.", "The magnetic order is undecided, since the lowest states are too close to rank with confidence."]}, "run_times": {"this_property": ["HSE06 single point with band energies (51 atoms, 18 k-points, bands at 7 k-points, spin-polarised): 1.9 min on 16 vCPUs (Intel Xeon).", "r²SCAN+rVV10 single point with independent-particle optics (51 atoms, 96 k-points, 24-point k-mesh for the optics, 216 bands, k·p interpolation between the k-points, spin-polarised): 92 s on 16 vCPUs (Intel Xeon).", "r²SCAN+rVV10 single point with independent-particle optics (51 atoms, 96 k-points, 1 k-point for the optics, 66 empty bands, spin-polarised): 2.5 min on 16 vCPUs (Intel Xeon).", "Together these used 95 vCPU-minutes."]}}